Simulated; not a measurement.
{"step": "MoO2I2* → MoOI2* + O*", "covered_by": "Si*, 12 in the cell, or 10.7 a nm²", "face": "Mo(110)", "about": "Part of a network of reactions for the thermal atomic layer deposition of Mo on itself. The slab was cut from the crystal at rev-vdW-DF2's lattice (a = 3.149 Å), and is 6.7 Å thick, with its lowest 50% of atoms held. In rev-vdW-DF2's tests of this slab with Cl, CO and an adatom, a finer k-mesh than the energies' moved an energy of adsorption by up to 0.03 eV (1.5%), a wider cell (where the site was the same) by 0.02 eV (0.8%), and more held layers by 0.02 eV (0.9%), where the percentages are of those energies' mean size. ", "method": "Plane-wave PAW DFT in our DFT code. rev-vdW-DF2 made the structures and vibrations, from starts that learned potentials proposed, and r²SCAN+rVV10, optB88-vdW and RPBE are single points on those structures. optB88-vdW is close kin to rev-vdW-DF2, so their agreement shows little. RPBE has no dispersion, so it binds large fragments too weakly, to the slab and to each other. A star marks what is adsorbed. Energies are electronic, with no zero-point energy unless they say so. PET-MAD ran with D3 dispersion. The slab is Mo64, with its lowest 32 atoms held, in a cell of 1.12 nm² by 25 Å, with a dipole correction. Its k-mesh is 2×2 shifted for structures and 3×3 for energies, which are extrapolated from a Gaussian smearing of 0.2 eV. Each energy had a search for lower electronic states. rev-vdW-DF2's also tested for a magnet, and the other methods have spin only where it found one. In a bond or a structure the slab's atoms are marked (s) and the layer's (l), and z is from the slab's highest atom under the layer alone. Atoms count as bonded within 1.22 times the sum of their covalent radii plus 0.1 Å, and hollows of different stacking aren't told apart. Wavenumbers are with the slab held still, so by the reduced mass the stretch of a bond to one of its atoms is too low, by up to about half where that atom is much the lighter. The layer is held still too, so the stretch of a heavy atom's bond to one of its light atoms can be several times too low. The layer serves as the surface. Its atoms stay near their places in the lowest arrangement found in which all touch the slab, and none of the slab's moves by over about 1.8 Å. Each energy is taken against that layer alone. Whatever the equation names is added to the whole layer. Whether such a layer would form, or last at a process's temperature, isn't tested here. Each reactant and product is at its lowest found, in a cell of its own with the whole layer.", "the_layer_alone_in_rev-vdW-DF2": {"copies_by_their_bonds": {"Si to 4 Mo": 8, "Si to 3 Mo": 4}, "contacts_of_bonding_length_between_copies": {"Si–Si": 12}}, "search": "The learned potential PET-MAD began 18 scans and 40 guesses with the bonds half made, and refined the lowest. DFT tried 2 of its lowest paths, and a lower one may exist. Moves between sites are taken to be faster than the step.", "known_errors": ["Against 15 barriers of small molecules on Ru, Rh, Ir and NiAl, derived from measurements (three are those of functionals that match molecular beams, one of them RPBE), the mean absolute error was 0.41 eV (46% of the mean size) in rev-vdW-DF2, 0.50 (55%) in r²SCAN+rVV10, 0.35 (39%) in optB88-vdW and 0.16 (18%) in RPBE. On average rev-vdW-DF2 put the 7 from the gas 0.56 eV (77%) too low, the 5 splittings on the surface 0.29 eV (31%) too low and the 3 recombinations 0.28 eV (22%) too high. In rev-vdW-DF2, 29 differences between them of over 0.2 eV (0.87 on average) were 58% off, and 86% had the right sign. So rev-vdW-DF2 missed our pass mark (0.2 eV and 25%, with differences under 50% off and 85% right in sign). RPBE met it. Trends between faces are barely tested. No measured case had a halogen, a precursor or a large ligand, or was on Mo or a silicide.", "In all 26 whole reactions that were checked against tabulated enthalpies (of metal halides, carbonyls and RuO₄), all four methods put the way from the gaseous precursor to the film too far uphill, by a mean 1.6 to 1.9 eV a molecule (47% to 57% of the mean size). Their spread doesn't show this error, and how it's shared among the steps is unknown.", "That check is of clean faces. Among spectators only two values were checked, water's binding among O on Ru and CO's barrier to burning among O on Rh (with 0.44 of a layer, against the measured 0.5), and the mean absolute error was 0.18 eV (20% of the mean size) in rev-vdW-DF2, 0.33 (37%) in r²SCAN+rVV10, 0.18 (21%) in optB88-vdW and 0.27 (30%) in RPBE. These are too few for a pass.", "A lower arrangement may exist. A fragment that is no step's reactant has seldom had such a start.", "Of 161 random states and tops on covered faces, a search twice as long from another seed found one lower by over 0.1 eV for 29 (18%), by 1.12 eV at most, and only a higher one for 25. It found one for 1 of the 2 that had none.", "In 14 random cases with no spin in the narrower cells, VASP's r²SCAN+rVV10 gave the saddles' heights over their two ends within 0.008 eV of this program's on average (1.0% of their mean size), and 0.04 eV at worst."], "outcome": "The top is a saddle that was converged on DFT's forces, with a negative curvature along its mode. DFT relaxations from its two sides gave the structures before and after it. Those could stop at 0.05 eV/Å, so either may be a shelf and no true minimum. It's the highest point of a path of several stages, not all of which DFT followed. The reactants are still whole on both sides of this saddle, so it only changes how they're bound. A further search went on from there towards the products, and its top lies 0.07 eV lower in rev-vdW-DF2, though that is no converged saddle.", "top_above_the_free_molecule_eV": {"covered": {"rev-vdW-DF2": -3.32, "r²SCAN+rVV10": -4.03, "optB88-vdW": -3.13, "RPBE": -1.43, "range": "2.60 eV, 87% of their mean size (0.90 eV without RPBE)", "signs": "agree"}, "clean": {"rev-vdW-DF2": -5.86, "r²SCAN+rVV10": -6.55, "optB88-vdW": -5.74, "RPBE": -3.64}}, "rise_of_the_top_from_the_clean_face_eV": {"rev-vdW-DF2": 2.54, "r²SCAN+rVV10": 2.52, "optB88-vdW": 2.61, "RPBE": 2.21, "range": "0.40 eV, 16% of their mean size (0.09 eV without RPBE)", "signs": "agree"}, "in_rev-vdW-DF2": {"apart": {}, "along_the_path": {"before": {"eV_against_the_top_on_the_structures_mesh": -0.12, "parting_Mo1–O4_Å": 2.29, "bonded": "Mo to 4 Mo and 5 Si; I to 1 Si (×2); O to 2 Si; O to 1 Si"}, "top": {"eV_against_the_top_on_the_structures_mesh": 0.0, "parting_Mo1–O4_Å": 2.28, "bonded": "Mo to 4 Mo and 5 Si; I to 1 Si (×2); O to 2 Si (×2)"}, "after": {"eV_against_the_top_on_the_structures_mesh": -0.09, "parting_Mo1–O4_Å": 2.31, "bonded": "Mo to 4 Mo and 4 Si; I to 1 Si (×2); O to 2 Si (×2)"}}, "at_the_top": {"bonds_to_the_slab_Å": {"Mo1–Si(l)": [2.58, 2.67, 2.87, 2.95, 3.13], "Mo1–Mo(s)": [2.8, 2.87, 3.26, 3.32], "I2–Si(l)": [2.61], "I3–Si(l)": [2.57], "O4–Si(l)": [1.73, 1.83], "O5–Si(l)": [1.66, 2.25]}, "own_bonds_Å": {"Mo1–I2": 3.01, "Mo1–I3": 3.0, "Mo1–O4": 2.28, "Mo1–O5": 2.17}, "bader_charge_e": -2.81, "bader_charges_e": {"Mo1": 0.81, "I2": -0.31, "I3": -0.32, "O4": -1.57, "O5": -1.42}, "work_function_eV": {"the_layer_alone": 5.19, "with_it": 4.76}, "structure_Å": "Mo1 0.00 0.00 2.33; I2 0.67 -2.12 4.36; I3 -0.75 2.13 4.32; O4 -2.10 -0.59 3.01; O5 1.96 0.57 3.06; Mo(s) -0.94 -1.17 -0.03; Mo(s) -1.76 1.40 -0.11; Mo(s) 1.77 -1.21 -0.12; Mo(s) 0.98 1.37 0.01; Si(l) -2.88 0.35 1.79; Si(l) -2.24 -2.16 2.08; Si(l) 2.81 -0.04 1.76; Si(l) 0.61 -2.44 1.78; Si(l) -0.57 2.55 1.79; Si(l) 2.19 2.59 2.07"}}, "notes": ["MoO2I2* has no energy on this layer, as no state was found in which both stay whole."], "notes_on_the_results": {"doubts": ["The top moves an atom of the slab or the layer by 1.23 Å, so it doesn't simply lie on the face as that was cut."]}, "run_times": ["a search for a fragment's layers with the learned potential PET-MAD (89 atoms): 1,412 s on 16 vCPUs (AMD EPYC).", "anneals by molecular dynamics, and relaxations with a learned potential, and not DFT (76 atoms): 113 s on one shared H100.", "relaxations with a learned potential, and not DFT (76 atoms): 1 s on one shared H100.", "rev-vdW-DF2 relaxation of a slab in our DFT code, 5 runs (76 atoms): 47 to 71 s each on 16 vCPUs (AMD EPYC).", "rev-vdW-DF2 single point on a slab in our DFT code, with a search for lower electronic states, 4 runs (76 to 81 atoms): 22 to 604 s each on 16 vCPUs (AMD EPYC).", "a search for a fragment's poses with the learned potential PET-MAD (81 atoms): 822 s on 16 vCPUs (AMD EPYC).", "a search for a step's saddles with the learned potential PET-MAD, 2 runs (81 atoms): 517 to 1,857 s each on 16 vCPUs (AMD EPYC, Intel Xeon).", "rev-vdW-DF2 search for a saddle and its ends in our DFT code, with the learned potential PET-MAD choosing the steps, 2 runs (81 atoms): 1,728 to 4,286 s each on 16 vCPUs (AMD EPYC, Intel Xeon).", "r²SCAN+rVV10 single point on a slab in our DFT code, with a search for lower electronic states, 2 runs (76 to 81 atoms): 166 to 186 s each on 16 vCPUs (AMD EPYC).", "optB88-vdW single point on a slab in our DFT code, with a search for lower electronic states, 2 runs (76 to 81 atoms): 41 to 58 s each on 16 vCPUs (AMD EPYC).", "RPBE single point on a slab in our DFT code, with a search for lower electronic states, 2 runs (76 to 81 atoms): 45 to 73 s each on 16 vCPUs (AMD EPYC, Intel Xeon).", "rev-vdW-DF2 force constants of an adsorbate by finite differences in our DFT code (81 atoms): 490 s on 16 vCPUs (AMD EPYC)."]}